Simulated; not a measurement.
{"formula": "Y2MgGeC", "space_group": "P4/mmm", "property": "optical response and colour of a metal", "method": {"name": "r²SCAN", "program": "dft", "known_error": "In our tests on 21 metals, its reflectance near 633 nm missed the measured one by 4 percentage points in the median, but by 19 to 28 in copper, TiN and AuAl₂, and in an earlier test by 38 in VN."}, "notes": ["The spectrum is that of independent particles, without local fields or spin–orbit coupling. The free electrons' damping isn't calculated, but taken as 0.1 eV. The transitions between bands are smeared by 0.1 eV, and their lifetimes, which would smooth peaks and dips, are left out.", "A reflectance is a flat surface's at normal incidence, and the colour is that of its mirror reflection in daylight. They and ε are means over polarisations. The film is free-standing and has that mean ε, and the sunlight is AM1.5G. The sphere is far smaller than the wavelength, and a value for a range is a mean over photon energy. The dip is the lowest clear local minimum from 390 to 750 nm, and its place is only rough.", "The lowest plasmon is taken as the first energy at which ε₁ rises through zero with an ε₂ under 2, or under 5 if that zero is sharp. The strongest peak of energy loss can lie far higher. Over 8 eV ε₁ often grazes zero, so the plasmon can be many eV wide, and another zero could have counted. Its energy hasn't been tested against measurement."], "values": {"unscreened_plasma_energy_of_free_electrons_eV": 1.81, "least_unscreened_plasma_energy_over_polarisations_eV": 1.75, "polarisation_of_plasmon_and_onset": "none, as they are those of the mean ε", "lowest_plasmon_eV": 14.35, "interband_onset_eV": null, "reflectance_percent": {"450 nm": 42, "550 nm": 48, "633 nm": 45, "650 nm": 45}, "permittivity_at_633_nm": {"ε1": 12, "ε2": 17}, "dip_in_reflectance": {"wavelength_nm": 400, "reflectance_percent": 42}, "interband_ε2": {"0.5 eV": 19, "0.75 eV": 17, "1 eV": 16, "1.25 eV": 16, "1.5 eV": 13, "2 eV": 18, "3 eV": 13, "5 eV": 6.9}, "colour_CIELAB": {"L*": 74, "a*": -2, "b*": 4, "C*": 5}, "sunlight_absorbed_by_an_opaque_piece_percent": 55, "daylight_through_a_10_nm_film_percent": 25, "width_of_hyperbolic_range_eV": 0.0, "absorption_of_a_small_sphere_in_water_um2_per_um3": {"400 to 700 nm": 13, "700 to 1350 nm": 4.9}, "mean_interband_ε2_from_800_to_2500_nm": 16}, "structure": {"cell": {"a": 4.864, "c": 4.275}, "sites": [["Y", "2e", 0, 0.5, 0.5], ["Mg", "1a", 0, 0, 0], ["Ge", "1c", 0.5, 0.5, 0], ["C", "1b", 0, 0, 0.5]], "relaxed_in": "r²SCAN", "starting_structure": "a calculated one from the Alexandria database"}, "ground_state": {"method": "r²SCAN", "program": "dft", "energy_above_hull_meV_per_atom": 55, "magnetic_order": "none"}, "notes_on_the_results": {"notes": ["The free electrons' plasma energy is 1.81 eV (1.7 across c and 1.9 along c). The mean ε₁ first rises through zero at 0.28 eV, but with an ε₂ of 31 that is too damped to count as a plasmon. The lowest zero that is sharp, or has little loss, is the plasmon at 14.35 eV.", "Up to 8 eV, the mean ε₂ of the transitions between bands has local peaks of 19 at 2.1 eV and 15 at 3.4 eV. It is already over 1 at 0.3 eV, the lowest energy that is looked at, so no onset is given. A clear window, in which it stays under 1 just above the plasmon, is looked for only where the plasmon lies under 5 eV.", "At 633 nm, by axis, ε is 14 + 20i across c and 8.3 + 11i along c. Depending on the polarisation, it reflects 49% across c and 39% along c, a contrast of 10 points.", "The absorption of a small sphere of it in water has no strong, clear peak between 0.5 and 5 eV, but rises to 77 μm² per μm³ by 5 eV. The sphere's plasmon needs ε₁ near −3.5 and a small ε₂.", "From 3.83 eV to 4.31 eV, ε₁ is negative for one polarisation and positive for another, and that is the widest of several such stretches. But to count as hyperbolic it has to be larger in size than ε₂ in both, and no such range is 0.05 eV wide. Within that stretch it comes nearest at 4.04 eV, where ε is −4.0 + 14i across c and 1.9 + 11i along c."]}, "run_times": {"this_property": ["r²SCAN single point with independent-particle optics (5 atoms, 588 k-points, 294-point k-mesh for the optics, 66 bands, k·p interpolation between the k-points): 28 s on 4 vCPUs (Intel Xeon)."]}}